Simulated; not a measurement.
{"formula": "In(NO3)3", "space_group": "Cc", "property": "phonon spectrum", "method": {"name": "harmonic phonons by finite displacements in r²SCAN", "program": "The DFT code for the forces and phonopy 4.13 for the dynamical matrices, with our own scripts for the force constants, their interpolation and the sums", "known_error": "In our tests of r²SCAN on insulators without moments, the highest optical frequency at Γ, without any longitudinal shift, was typically 1.3% from the measured one (91 crystals) and the entropy at 298 K 1.2% (62), with nine in ten within about 6 and 4%, but one soft polar mode was 30% too low. Those tests had phonopy's usual interpolation, and not this one, which hasn't been tested against measurement. It's least sure for the softest sound waves, which it can make too stiff or too soft, and so for the displacements, above all in layers, chains or molecules."}, "notes": ["The force constants are from frozen waves at 6 distinct wavevectors, on a superlattice that is at least 15 Å across.", "The LO–TO splitting is from Born charges and ε∞ found by perturbation theory with r²SCAN.", "The optical frequencies at Γ are without the shift of the longitudinal modes.", "The sums over the modes are given whether or not the crystal survives to each temperature, and leave out anharmonicity and thermal expansion.", "An instability between the calculated wavevectors could be missed, as could a weak one to a uniform strain.", "The Debye temperature is that of a Debye spectrum with the same mean frequency, and can lie far from the usual one, which rests on the sound waves.", "Wavevectors q are in the reciprocal axes of the conventional cell.", "The remaining notes are on the crystal's structure and ground state.", "The gap in r²SCAN is typically 20 to 30% too narrow, by our tests."], "caution": "The crystal's structure or ground state is in some doubt; see the notes after the results.", "values": {"has_imaginary_modes": false, "highest_frequency_cm-1": 1551, "optical_frequencies_at_gamma_cm-1": [43, 51, 62, 77, 82, 82, 92, 97, 102, 116, 117, 124, 128, 130, 132, 134, 139, 142, 154, 162, 167, 170, 176, 184, 190, 195, 196, 210, 216, 220, 225, 244, 245, 253, 264, 272, 275, 334, 355, 712, 713, 716, 718, 721, 722, 760, 762, 788, 789, 792, 794, 794, 795, 797, 797, 803, 804, 1072, 1074, 1088, 1088, 1093, 1094, 1266, 1286, 1359, 1381, 1387, 1391, 1422, 1426, 1454, 1490, 1528, 1538], "highest_longitudinal_frequency_at_gamma_cm-1": 1551, "frequencies_at_zone_boundary_cm-1": {"q = (1, 0, 0)": [27, 35, 50, 51, 57, 62, 65, 78, 83, 92, 94, 107, 108, 112, 121, 127, 131, 134, 141, 145, 147, 153, 154, 164, 166, 188, 189, 193, 203, 215, 216, 222, 226, 228, 230, 233, 261, 264, 277, 280, 335, 348, 714, 714, 717, 718, 718, 721, 760, 761, 789, 790, 792, 794, 794, 794, 798, 799, 803, 805, 1072, 1074, 1088, 1089, 1093, 1093, 1267, 1311, 1374, 1388, 1391, 1391, 1432, 1436, 1472, 1494, 1531, 1541], "q = (1/2, 1/2, 1/2)": [29, 35, 47, 52, 57, 69, 75, 79, 83, 94, 96, 105, 110, 112, 114, 125, 132, 134, 140, 143, 148, 152, 158, 167, 173, 175, 186, 194, 201, 207, 211, 213, 222, 235, 241, 245, 256, 264, 267, 280, 342, 347, 712, 714, 717, 718, 720, 721, 761, 761, 789, 789, 793, 794, 794, 795, 797, 798, 804, 804, 1073, 1074, 1088, 1088, 1093, 1093, 1285, 1307, 1375, 1382, 1391, 1398, 1425, 1443, 1462, 1485, 1539, 1541], "q = (1/2, 1/2, 0)": [38, 44, 48, 55, 61, 64, 76, 80, 87, 92, 100, 106, 108, 113, 119, 125, 130, 133, 140, 144, 150, 154, 156, 160, 173, 176, 189, 192, 196, 210, 214, 217, 224, 228, 229, 243, 254, 263, 269, 286, 331, 361, 712, 714, 716, 718, 719, 722, 760, 761, 789, 789, 792, 794, 795, 795, 798, 798, 803, 805, 1073, 1074, 1088, 1089, 1093, 1093, 1272, 1316, 1365, 1384, 1392, 1396, 1427, 1436, 1465, 1491, 1531, 1547], "q = (0, 0, 1/2)": [38, 38, 48, 48, 54, 54, 81, 81, 92, 92, 99, 99, 113, 113, 119, 119, 134, 134, 140, 140, 145, 145, 165, 165, 178, 178, 194, 194, 208, 208, 212, 212, 227, 227, 243, 243, 256, 256, 269, 269, 352, 352, 714, 714, 718, 718, 719, 719, 761, 761, 789, 789, 793, 793, 794, 794, 798, 798, 803, 803, 1073, 1073, 1088, 1088, 1093, 1093, 1290, 1290, 1375, 1375, 1390, 1390, 1434, 1434, 1486, 1486, 1538, 1538], "q = (1, 0, 1/2)": [43, 43, 50, 50, 61, 61, 81, 81, 85, 85, 103, 103, 109, 109, 121, 121, 127, 127, 143, 143, 150, 150, 164, 164, 176, 176, 188, 188, 198, 198, 214, 214, 229, 229, 236, 236, 265, 265, 274, 274, 350, 350, 713, 713, 717, 717, 721, 721, 761, 761, 789, 789, 794, 794, 794, 794, 798, 798, 804, 804, 1073, 1073, 1088, 1088, 1093, 1093, 1284, 1284, 1380, 1380, 1400, 1400, 1428, 1428, 1482, 1482, 1535, 1535]}, "dispersion_cm-1": {"(ζ, 0, 0)": {"ζ = 0": [0, 0, 0, 43, 51, 62, 77, 82, 82, 95, 97, 102, 116, 119, 124, 128, 132, 134, 139, 142, 148, 155, 162, 167, 170, 176, 187, 190, 196, 201, 210, 219, 220, 225, 244, 252, 264, 266, 275, 281, 334, 355, 712, 713, 716, 718, 721, 722, 760, 762, 789, 789, 792, 794, 795, 795, 797, 797, 803, 805, 1072, 1074, 1088, 1088, 1093, 1094, 1267, 1286, 1377, 1382, 1387, 1391, 1426, 1437, 1490, 1498, 1530, 1538], "ζ = 1/2*": [18, 21, 46, 46, 59, 62, 72, 75, 90, 93, 99, 99, 115, 116, 119, 124, 129, 133, 139, 143, 149, 158, 159, 166, 168, 183, 184, 194, 198, 209, 213, 218, 223, 225, 235, 245, 264, 266, 277, 277, 335, 352, 713, 714, 716, 718, 720, 722, 760, 761, 789, 790, 792, 794, 794, 795, 798, 798, 803, 805, 1072, 1074, 1088, 1089, 1093, 1094, 1267, 1298, 1375, 1386, 1387, 1394, 1427, 1435, 1483, 1495, 1530, 1540], "ζ = 1": [27, 35, 50, 51, 57, 62, 65, 78, 83, 92, 94, 107, 108, 112, 121, 127, 131, 134, 141, 145, 147, 153, 154, 164, 166, 188, 189, 193, 203, 215, 216, 222, 226, 228, 230, 233, 261, 264, 277, 280, 335, 348, 714, 714, 717, 718, 718, 721, 760, 761, 789, 790, 792, 794, 794, 794, 798, 799, 803, 805, 1072, 1074, 1088, 1089, 1093, 1093, 1267, 1311, 1374, 1388, 1391, 1391, 1432, 1436, 1472, 1494, 1531, 1541]}, "(0, ζ, 0)": {"ζ = 0": [0, 0, 0, 43, 51, 62, 77, 82, 82, 92, 98, 111, 116, 117, 124, 129, 130, 133, 134, 139, 142, 154, 162, 168, 170, 177, 184, 191, 195, 203, 213, 216, 220, 227, 244, 245, 253, 265, 272, 287, 334, 365, 712, 713, 716, 718, 721, 722, 760, 762, 788, 789, 792, 794, 795, 795, 797, 798, 803, 804, 1073, 1074, 1088, 1088, 1093, 1094, 1266, 1325, 1359, 1381, 1390, 1404, 1422, 1440, 1454, 1493, 1528, 1551], "ζ = 1/2*": [27, 40, 49, 56, 58, 68, 76, 80, 85, 95, 97, 107, 111, 115, 120, 122, 128, 130, 141, 145, 149, 154, 156, 161, 171, 181, 185, 195, 199, 203, 211, 219, 223, 230, 231, 244, 253, 264, 272, 282, 331, 361, 713, 713, 717, 718, 720, 722, 760, 761, 789, 790, 793, 794, 794, 795, 798, 798, 803, 805, 1073, 1074, 1088, 1089, 1093, 1093, 1272, 1319, 1366, 1382, 1392, 1399, 1425, 1444, 1453, 1492, 1531, 1548], "ζ = 1": [27, 35, 50, 51, 57, 62, 65, 78, 83, 92, 94, 107, 108, 112, 121, 127, 131, 134, 141, 145, 147, 153, 154, 164, 166, 188, 189, 193, 203, 215, 216, 222, 226, 228, 230, 233, 261, 264, 277, 280, 335, 348, 714, 714, 717, 718, 718, 721, 760, 761, 789, 790, 792, 794, 794, 794, 798, 799, 803, 805, 1072, 1074, 1088, 1089, 1093, 1093, 1267, 1311, 1374, 1388, 1391, 1391, 1432, 1436, 1472, 1494, 1531, 1541]}, "(0, 0, ζ)": {"ζ = 0": [0, 0, 0, 43, 51, 62, 78, 82, 86, 92, 97, 102, 116, 117, 125, 128, 132, 133, 138, 142, 151, 155, 162, 167, 171, 176, 190, 191, 195, 196, 210, 219, 225, 226, 244, 246, 257, 264, 274, 275, 352, 355, 712, 713, 716, 718, 721, 722, 761, 762, 789, 789, 792, 794, 795, 795, 797, 798, 803, 804, 1072, 1074, 1088, 1088, 1093, 1094, 1285, 1286, 1359, 1384, 1387, 1391, 1426, 1449, 1483, 1490, 1535, 1538], "ζ = 1/4*": [25, 26, 32, 48, 51, 60, 82, 82, 87, 92, 95, 105, 112, 112, 124, 124, 130, 135, 139, 139, 150, 155, 159, 168, 172, 179, 190, 190, 201, 204, 211, 214, 226, 228, 242, 245, 256, 259, 271, 273, 351, 354, 713, 714, 717, 718, 720, 721, 761, 761, 789, 789, 793, 794, 794, 795, 798, 798, 803, 804, 1072, 1074, 1088, 1088, 1093, 1094, 1288, 1288, 1364, 1386, 1386, 1390, 1427, 1445, 1484, 1489, 1536, 1538], "ζ = 1/2": [38, 38, 48, 48, 54, 54, 81, 81, 92, 92, 99, 99, 113, 113, 119, 119, 134, 134, 140, 140, 145, 145, 165, 165, 178, 178, 194, 194, 208, 208, 212, 212, 227, 227, 243, 243, 256, 256, 269, 269, 352, 352, 714, 714, 718, 718, 719, 719, 761, 761, 789, 789, 793, 793, 794, 794, 798, 798, 803, 803, 1073, 1073, 1088, 1088, 1093, 1093, 1290, 1290, 1375, 1375, 1390, 1390, 1434, 1434, 1486, 1486, 1538, 1538]}}, "density_of_states": {"bin_width_cm-1": 100, "percent_of_modes": [14, 23, 15, 3, 0, 0, 0, 21, 3, 0, 8, 0, 2, 6, 5, 3]}, "mean_frequency_cm-1": 565, "mean_frequency_by_element_cm-1": {"In": 148, "N": 936, "O": 487}, "debye_temperature_of_the_mean_frequency_K": 1083, "widest_gap_cm-1": 347, "branch_groups": [{"branches": 40, "range_cm-1": [0, 287], "kinetic_energy_percent": {"O": 76, "In": 14}}, {"branches": 2, "range_cm-1": [331, 365], "kinetic_energy_percent": {"O": 78, "In": 12}}, {"branches": 6, "range_cm-1": [712, 722], "kinetic_energy_percent": {"O": 94}}, {"branches": 2, "range_cm-1": [760, 762], "kinetic_energy_percent": {"O": 92}}, {"branches": 10, "range_cm-1": [788, 805], "kinetic_energy_percent": {"O": 51, "N": 49}}, {"branches": 2, "range_cm-1": [1072, 1074], "kinetic_energy_percent": {"O": 97}}, {"branches": 4, "range_cm-1": [1088, 1094], "kinetic_energy_percent": {"O": 100}}, {"branches": 2, "range_cm-1": [1266, 1325], "kinetic_energy_percent": {"N": 75, "O": 25}}, {"branches": 4, "range_cm-1": [1359, 1412], "kinetic_energy_percent": {"N": 69, "O": 31}}, {"branches": 4, "range_cm-1": [1422, 1499], "kinetic_energy_percent": {"N": 71, "O": 28}}, {"branches": 2, "range_cm-1": [1528, 1551], "kinetic_energy_percent": {"N": 65, "O": 35}}], "zero_point_energy_meV_per_atom": 105.0, "vibrational_free_energy_meV_per_atom": {"50 K": 105, "100 K": 102, "200 K": 90, "298 K": 73, "600 K": -11, "1000 K": -171}, "vibrational_entropy_J_per_K_mol_atoms": {"50 K": 2.6, "100 K": 7.2, "200 K": 14.6, "298 K": 20.2, "600 K": 32.6, "1000 K": 43.7}, "isochoric_heat_capacity_J_per_K_mol_atoms": {"50 K": 4.4, "100 K": 8.8, "200 K": 12.6, "298 K": 15.2, "600 K": 20.3, "1000 K": 22.9}, "isochoric_specific_heat_at_298_K_J_per_g_K": 0.656, "mean_on_site_force_constant_N_per_m": {"In": 217, "N": 941, "O": 393}, "rms_displacement_along_one_axis_at_298_K_Å": {"In": 0.125, "N": 0.152, "O": 0.178}, "rms_displacement_along_one_axis_at_0_K_Å": {"In": 0.041, "N": 0.061, "O": 0.076}, "rms_displacement_by_axis_at_298_K_Å": {"In": {"a": 0.128, "b": 0.128, "c": 0.119}, "N": {"a": 0.159, "b": 0.157, "c": 0.144}, "O": {"a": 0.183, "b": 0.177, "c": 0.175}}}, "structure": {"cell": {"a": 13.713, "b": 7.641, "c": 8.842, "beta": 122.23}, "sites": [["In", "4a", 0, 0.2292, 0], ["N", "4a", 0.0294, 0.4918, 0.7616], ["N", "4a", 0.2309, 0.162, 0.1845], ["N", "4a", 0.4321, 0.4388, 0.6996], ["O", "4a", 0.0424, 0.3321, 0.8116], ["O", "4a", 0.0559, 0.3864, 0.3635], ["O", "4a", 0.1615, 0.0593, 0.0649], ["O", "4a", 0.1908, 0.2958, 0.2156], ["O", "4a", 0.3361, 0.1312, 0.2678], ["O", "4a", 0.3648, 0.3312, 0.5858], ["O", "4a", 0.4074, 0.5103, 0.8023], ["O", "4a", 0.4879, 0.0118, 0.5952], ["O", "4a", 0.5246, 0.4723, 0.7075]], "relaxed_in": "r²SCAN", "starting_structure": "a calculated one from the Alexandria database"}, "ground_state": {"method": "r²SCAN", "program": "dft", "energy_above_hull_meV_per_atom": 0, "magnetic_order": "none"}, "notes_on_the_results": {"notes": ["For the interpolation, each force constant, apart from the dipoles' part, which is summed by Ewald's method, is shared among its pair's periodic images, with weights that fall as the seventh power of their distance, and the shares are then adjusted to meet Born and Huang's conditions of rotational invariance and zero stress. That leaves the modes at the superlattice's own wavevectors as they were calculated.", "The zone's boundary is listed only where a wave doubles the cell. The softest mode there has 54% of its kinetic energy on O, 31% on In and 14% on N, and moves the atoms mostly along b. O moves furthest.", "The dispersion's lines are in the reciprocal axes of the conventional cell, and run from Γ up to the wave that doubles the primitive cell. A point with * is interpolated, which is least sure for the lowest branches, and can make a real mode imaginary, or an imaginary one real. At ζ = 0 the longitudinal modes have their shift for that direction.", "The remaining notes are on the crystal's structure and ground state.", "The crystal's relaxation moved far from the starting structure."]}, "run_times": {"this_property": ["r²SCAN single point (26 atoms, 32 k-points): 35 s on 4 vCPUs (Intel Xeon).", "r²SCAN single point, 351 runs: from 4 s (26 atoms, 32 k-points) to 62 s (52 atoms, 16 k-points) on 16 vCPUs, summing to 1.8 h.", "r²SCAN DFPT permittivity and Born charges with their ground state (26 atoms, 3×3×3 k-mesh, further k-points of its own for the field's response): 27 s on 16 vCPUs (Intel Xeon).", "phonopy, phonon spectrum and thermal properties from given force constants (26 atoms): 12 s on 4 vCPUs (AMD EPYC).", "phonopy, phonon spectrum and thermal properties from given force constants (26 atoms): 1.9 min on 1 vCPU (Intel Xeon).", "phonopy, phonon density of states from given force constants (26 atoms): 43 s on 1 vCPU (Intel Xeon).", "phonopy, phonon dispersion from given force constants (26 atoms): 1 s on 1 vCPU (Intel Xeon).", "Together these used 28 vCPU-hours."]}}